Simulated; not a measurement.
{"formula": "Mg2CdTeSe2", "space_group": "Cmc2_1", "property": "barrier to an atom's migration", "of": {"atom": "Se", "mechanism": "interstitial", "path": "the easiest"}, "method": {"name": "HSE06 in a supercell, on paths from nudged elastic bands in the learned potential PET-MAD", "program": "The DFT code, with UPET 0.3.1 and ASE 3.30 for the paths", "known_error": "In our tests on 21 barriers of charged defects in insulators, nearly all of them vacancies, HSE06 missed the measured one by 0.16 eV on average and was too low in 17, where r²SCAN missed by 0.13 eV; none of those defects was neutral."}, "notes": ["The barrier is the least energy, above the lowest form of one isolated interstitial, at which the hops that were found join into an endless path. The energy to make the interstitial, its binding to other defects, and zero-point motion are left out.", "The supercell has 48 atoms and repeats every 10.3 Å, with the crystal's lattice held. The supercell is neutral, but its interstitial may pass charge to the crystal's bands, and a real one may be charged. The lattice is r²SCAN+rVV10's, and HSE06's own could give another barrier. Nothing is added to HSE06 for the dispersion forces that the ground state's method has.", "The potential's own figures, the hops' lengths, the neighbours at the saddle and the size corrections come from structures that the learned potential PET-MAD relaxed and DFT didn't. The potential was trained on r²SCAN.", "Each energy has its own size correction, for the strain between the defect and its periodic copies, which the potential finds in a cell of 288 atoms.", "HSE06 samples the supercell's whole zone with one special k-point.", "For such a defect a potential can be much farther from DFT than for a simple ion in a salt.", "The search follows a limited number of forms and hops, and can miss a lower path.", "Fixed settings of the search for hops, unless a run says otherwise: BFGS relaxes the defect's forms to 0.015 eV/Å or for 150 steps, whichever comes first. Each hop is first relaxed halfway along, in up to 5 of the roomiest ways past the atoms in between. Only hops that may bear on a barrier, and a few more, get a band, by one of those ways. Another way gets one only if its middle lies below that band's top, so a lower way can be missed. A band starts with 5 to 9 images between its ends, and has springs of 1 eV/Å² and the improved tangent. FIRE moves it to 0.3 eV/Å or for 25 steps, and then, with its top image climbing and looser limits for the others, to 0.04 eV/Å or for 80 steps. A band that passes a resting place is split there. A top image that hasn't settled is then moved on its own, by BFGS. A hop is given up if its ends relax to other places, if over 0.12 eV/Å is left on its top image, or if an atom jumps over 2.2 Å between images. In a larger cell BFGS relaxes each form and saddle to 0.01 eV/Å or for 110 steps, with a saddle kept from moving along its unstable mode, or along its band if none is found. It counts as lost there if its fastest atom's distance to one of its 4 nearest neighbours changes by over 0.3 Å. Any band still running 120 minutes into the search is stopped, and so is any relaxation at 180 minutes.", "Fixed settings of the denser bands in PET-MAD: up to 12 hops that still have no saddle, and may decide the easiest path or the barrier that was asked for, get such bands from two starts, and keep the lower. Those have 7 to 35 images between their ends, whatever number the run has set, and springs of 5 eV/Å². FIRE moves them whole for up to 250 steps, and only then do their top images climb, by BFGS. They are given up 220 minutes into the search, and in this potential the search's other two limits on time are 180 minutes longer than usual.", "Fixed settings of DFT's correction of a hop: it takes up to 10 quasi-Newton steps, which start from the potential's force constants and move no atom over 0.2 Å. They end once the next is predicted to change the energy by under 0.02 eV, or 0.06 after the last that is allowed, and that change is added. A saddle whose first forces reach 0.15 eV/Å (rms) is also tested by a step off it, if any step is left. HSE06 takes its own such steps after the semilocal functional's, from that one's geometry and force constants wherever it has settled the cell.", "The values leave out spin–orbit coupling.", "The remaining notes are on the crystal's structure and ground state.", "The gap in r²SCAN+rVV10 is typically 20 to 30% too narrow, by our tests.", "With spin–orbit coupling a gap in r²SCAN+rVV10 is usually too narrow, so it needn't be nearer the real one than the gap without."], "caution": "Some of these results are doubtful; see the notes after them.", "values": {"barrier_eV": 0.49, "path_crosses_the_crystal": "in the ab plane", "hops_calculated_in_DFT": [{"between": "form E and form H", "length_Å": 0.95, "direction": "along ⟨110⟩", "saddle_above_the_lowest_form_eV": 0.39}, {"between": "form C and form B", "length_Å": 1.94, "direction": "in the ab plane", "saddle_above_the_lowest_form_eV": 0.41}, {"between": "form B and form E", "atoms_move_by_Å": [1.75, 1.27], "saddle_above_the_lowest_form_eV": 0.45}, {"between": "form C and form H", "atoms_move_by_Å": [1.31, 1.03], "saddle_above_the_lowest_form_eV": 0.49}], "energy_above_the_lowest_form_eV": {"form A": 0.0, "form D": 0.01, "form C": 0.04, "form B": 0.06, "form E": 0.1}, "neighbours_of_the_atom_that_moves_farthest": {"at_the_limiting_saddle": "2 Mg at 2.58 Å and 1 Cd at 2.59 Å", "nearest_other_atom_there": "Se at 2.73 Å", "nearest_Mg_there_had_they_not_moved": "2.58 to 2.63 Å"}, "size_correction_in_the_barrier_eV": 0.01, "by_the_learned_potential_alone": {"barrier_eV": 0.51, "energies_along_the_limiting_hop_without_size_correction_eV": [0.04, 0.06, 0.06, 0.09, 0.35, 0.5, 0.18], "limiting_hop_bows_by_Å": 0.0}}, "structure": {"cell": {"a": 13.077, "b": 7.498, "c": 7.064}, "sites": [["Mg", "8b", 0.1778, 0.156, 0], ["Cd", "4a", 0, 0.3163, 0.4743], ["Te", "4a", 0, 0.3206, 0.8734], ["Se", "8b", 0.1733, 0.1613, 0.3641]], "relaxed_in": "r²SCAN+rVV10", "starting_structure": "a calculated one from the Alexandria database"}, "ground_state": {"method": "r²SCAN+rVV10", "program": "dft", "energy_above_hull_meV_per_atom": 57, "magnetic_order": "none"}, "notes_on_the_results": {"notes": ["As the potential relaxes it, without DFT, the interstitial can rest in several forms. Form A is at (0.50, 0.33, 0.27), with 1 Te at 2.62 Å, 1 Cd at 2.65 Å and 2 Mg at 2.69 Å (1 atom of Te has moved 1.4 Å). Form B, which is 0.02 eV higher, is a pair of Se atoms 2.44 Å apart, in place of one on a site of Se. Form C, which is 0.01 eV higher, is a pair of Se atoms 2.44 Å apart, in place of one on a site of Se. Form D, which is 0.06 eV higher, is at (0.00, 0.20, 0.04), with 2 Mg at 2.51 to 2.56 Å and 1 Te at 2.54 Å (1 atom of Te has moved 1.1 Å). Form E, which is 0.09 eV higher, is at (0.09, 0.54, 0.34), with 1 Te at 2.58 Å, 1 Cd at 2.60 Å and 1 Mg at 2.69 Å (1 atom of Te has moved 1.2 Å). Form F, which is 0.18 eV higher, is a pair of Se atoms 2.45 Å apart, in place of one on a site of Se. Form G, which is 0.15 eV higher, is a pair of Se atoms 2.44 Å apart, in place of one on a site of Se. Form H, which is 0.19 eV higher, is at (0.35, 0.11, 0.34), with 2 Mg at 2.47 to 2.87 Å and 1 Te at 2.59 Å.", "For the lowest interstitial, the limiting saddle, the other forms and the other saddles, DFT's energy is that of a structure which the potential relaxed and DFT didn't, since DFT's forces on it were already small. The path that was followed crosses the crystal along b. With other hops, which only the potential followed here and puts no higher than the limiting one, a path crosses the crystal in the ab plane. The search sought no hop to a further resting place, which the potential alone puts 0.19 eV above the lowest form in the cell of 48 atoms. That is below the potential's own top for the 0.49 eV hop, so a path by way of it might be lower.", "For comparison, r²SCAN+rVV10 by the DFT code puts the limiting saddle 0.47 eV above the same form of the interstitial, with the same correction for the cell's size, where HSE06 has 0.49. r²SCAN+rVV10's forces were already small for the interstitial and the saddle, which it left as the potential had relaxed them.", "The interstitial and the saddle were both started with a spin, and ended with none.", "On the interstitial and the saddle as the potential had relaxed them, HSE06 found forces of 0.05 and 0.05 eV/Å (rms), for which the change from relaxing, under 0.02 eV, was only estimated.", "Of 40 candidate hops, the potential has a finished band for 32. The search dropped 8 of the 40 beforehand, for lying over about 5 eV halfway or for sliding to another resting place. With no correction for the cell's size, it has the limiting hop's top at 0.50 eV. The lowest hops that this calculation left to the potential are one from form A to form G, in which 2 atoms move together, by 2.37 and 1.14 Å, with its top at 0.31 eV; one from form B to form F, of 1.91 Å along a, at 0.48 eV; one from form A to form E, of 2.53 Å, at 0.50 eV.", "HSE06's barrier was sought only for the easiest path. In the semilocal functional, the easiest path takes 0.47 eV, and joining hops into one network in all three directions takes 0.51 eV, by a calculation that rests partly on structures which only the potential relaxed.", "In the supercell the potential has 0.50 eV for the saddle that limits its own easiest path, and on the same structures, with no atom moved, a second potential, PET-OMat, has 0.45 eV."]}, "run_times": {"this_property": ["HSE06 single point, 10 runs: from 33 s (12 atoms, 3×3×3 k-mesh) to 3.9 min (49 atoms, 1 k-point, spin-polarised) on 16 vCPUs, summing to 28 min.", "r²SCAN+rVV10 single point (12 atoms, 3×3×3 k-mesh): 26 s on 4 vCPUs (Intel Xeon).", "r²SCAN+rVV10 single point, 9 runs (49 atoms, 1 k-point, spin-polarised): 24 to 38 s each on 16 vCPUs (Intel Xeon), summing to 4.6 min.", "The learned potential PET-MAD, relaxations and nudged elastic bands for an interstitial's hops, then single points of the smaller cell in PET-OMat (49 atoms, at least 32 paths, minima and saddles relaxed again with 289 atoms): 86 min on 16 vCPUs (AMD EPYC).", "The learned potential PET-MAD, finite-difference Hessian to precondition DFT's steps, 9 runs (49 atoms): 20 to 23 s each on 4 vCPUs (Intel Xeon), summing to 3.2 min.", "Together these used 32 vCPU-hours."]}}